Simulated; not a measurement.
{"material": "amorphous SiO₂/largely crystalline HfO₂ with an oxide layer of 75% Pm and 25% Lu", "family": "dipole layers between amorphous silica and largely crystalline hafnia", "design": {"dopant": "Pm", "codopant": "Lu", "share": 25}, "added_cations_1e14_per_cm2": {"Lu": 1.81, "Pm": 5.44}, "method": "Learned potentials made this structure. NEP89 quenched the two films, and PET-MAD relaxed them, and then, with every mass set to 25 u, melted the middle of the stack at 5000 K, held it at 3200 K for 4.5 ps, cooled it to 1400 K in 9 ps and then to 100 K, and relaxed it. r²SCAN in our DFT code at 500 eV (PAW, Γ point, dipole correction) then relaxed it for up to 12 steps, towards 0.12 eV/Å. Atoms tagged 0 stayed where the potentials put them, and those tagged 2 moved as one body. The undoped stacks' and crystalline oxides' values were calculated beforehand in our DFT code, with the same PAW files. A threshold shift is the vacuum step of a blank, which is the same stack with a layer of HfO₂, less this stack's. The learned potential is poor for open 4f shells, so it melted La in place of Pm, and only the DFT relaxation tells the two apart. There Pm is trivalent, with its 4f electrons held in the core, so their levels are left out of the gap.", "check_against_measurements": "This method missed its check: for six elements, differences between mean shifts were 0.32 V off, where 0.25 was allowed and predicting no change gives 0.44. That supports a large change's direction, and not its size. The other quantities are unchecked. No measured shift was compared for Lu. No measured shift was compared for Pm.", "limits": "There is no silicon channel, gate metal or fixed charge, and the layer was put at the interface by hand. The potentials have no explicit long-range electrostatics. PET-MAD's energies favour large dipoles more than r²SCAN's do, so it probably exaggerates differences between layers. The slab's free faces can set its gap. The melt's height is fixed by an assumed volume for each oxide, which the added thickness mostly repeats.", "note": "This is one small glass. Its step scatters from glass to glass by 0.6 to 1.2 V, depending on the layer, so only the mean of many is a prediction. A state's shares are as our DFT code divides it among the atoms, and another division would give other shares.", "caution": "Some of these results are doubtful; see the notes after them.", "zero_of_the_shifts": "The blank only adds HfO₂ to HfO₂, which should shift nothing, yet its vacuum step lies 0.26 ± 0.05 V from that of the stack with no layer, for an unknown cause. So the zero of these shifts is unsure by about that much, and those from the blank were mostly more negative than the measured ones.", "threshold_shift_of_all_cells_V": {"mean": -0.465, "standard_error": 0.071, "cells": 128, "mean_from_the_stack_with_no_layer": -0.201}, "r2SCAN": {"vacuum_step_hafnia_less_silica_eV": -1.591, "slab_gap_eV": 3.773, "highest_filled_state_shares": {"Si": 0.03, "O": 0.94, "Hf": 0.0, "Pm": 0.01, "Lu": 0.01}, "lowest_empty_state_shares": {"Si": 0.0, "O": 0.4, "Hf": 0.6, "Pm": 0.0, "Lu": 0.0}, "threshold_shift_V": -0.551, "largest_force_left_eV_per_angstrom": 0.101, "dopants": {"Lu": {"effective_coordination_number": 5.33, "oxygen_bond_angstrom": 2.239, "share_of_its_oxygens_on_Si": 0.58, "share_of_its_oxygens_on_Hf": 0.42}, "Pm": {"effective_coordination_number": 5.63, "oxygen_bond_angstrom": 2.379, "share_of_its_oxygens_on_Si": 0.45, "share_of_its_oxygens_on_Hf": 0.62}}, "Si_O_Si_bridges": 40, "oxygens_on_one_Si": 16, "O_O_bonds": 0}, "structure_from_the_learned_potentials": {"cell_angstrom": [10.5, 10.5, 29.0], "elements": "Si Si O O O Si O Si Si O O Si O O Si O O O O O O Si O O Si Si Si Si O O O Si O O O O Si O Si O O O O O Si O O O Si O O Si O Si O O Si O O O Si O Si O O O O O Si O Si O Hf O Hf O O O O O O O O O Hf Hf Hf Hf O O O O O O O Hf Hf Hf O O O O O Hf Hf O O O O Hf O Hf O O O Hf O Hf Hf O Hf O O Hf O O O O Hf Hf Hf O Hf O O O O O Hf O Hf O O O Pm O O O O Pm O O O O Pm O Pm O Pm Pm Lu Lu O O", "tags": "11010011101110000100101101000010011000100000001101111100010111110011101111111111112121212122211211222122222122221212212212121221212111212111122211111111111111111111", "positions_angstrom": [[1.312, 5.644, 11.151], [5.732, 7.489, 9.444], [6.332, 1.3, 5.109], [5.688, 3.592, 14.014], [5.314, 8.679, 8.316], [4.929, 1.329, 5.963], [7.475, 10.055, 14.116], [9.039, 4.287, 10.31], [2.532, 0.52, 13.566], [9.841, 3.925, 6.836], [7.977, 4.87, 11.353], [7.308, 0.029, 15.663], [1.459, 4.759, 12.497], [1.359, 10.039, 5.356], [8.41, 9.022, 7.303], [3.289, 8.158, 5.536], [5.456, 6.79, 6.332], [10.241, 5.463, 10.533], [3.045, 9.826, 7.549], [9.927, 9.384, 6.874], [4.458, 6.592, 9.879], [8.284, 3.799, 7.298], [1.71, 1.446, 10.519], [1.514, 1.561, 14.353], [10.483, 0.13, 6.001], [1.692, 8.068, 12.952], [7.74, 1.018, 5.883], [6.879, 6.454, 7.027], [4.402, 2.863, 6.043], [0.426, 1.409, 6.871], [3.356, 1.098, 12.326], [3.821, 6.833, 6.315], [3.861, 0.31, 5.272], [8.203, 2.753, 13.596], [6.832, 1.592, 15.595], [8.003, 7.577, 6.698], [0.567, 2.962, 7.262], [3.082, 6.84, 7.793], [0.228, 1.846, 10.052], [7.867, 2.301, 6.87], [8.279, 9.181, 8.895], [9.19, 0.723, 5.13], [6.716, 6.516, 8.646], [3.444, 5.372, 5.689], [4.472, 10.071, 8.322], [1.948, 3.514, 6.688], [7.49, 4.085, 15.782], [4.025, 0.126, 9.813], [2.856, 9.693, 5.918], [1.556, 7.221, 11.536], [9.77, 2.906, 10.951], [3.42, 5.778, 8.962], [6.481, 7.768, 10.842], [6.693, 10.272, 12.685], [8.104, 3.951, 8.89], [0.556, 2.949, 8.88], [3.469, 4.04, 6.638], [9.82, 0.51, 9.943], [7.447, 10.14, 6.665], [5.576, 9.009, 12.819], [7.039, 2.952, 14.702], [5.081, 6.19, 12.519], [3.358, 1.363, 10.721], [4.21, 2.698, 10.522], [3.98, 4.497, 8.143], [5.157, 0.792, 7.496], [2.226, 5.273, 9.894], [7.681, 10.201, 11.368], [6.026, 7.471, 12.411], [7.414, 4.981, 6.602], [8.869, 9.688, 10.358], [9.574, 8.48, 11.102], [0.161, 6.495, 15.359], [2.262, 7.586, 20.156], [7.402, 1.435, 19.763], [6.081, 9.734, 16.492], [2.407, 9.96, 16.899], [9.399, 2.257, 20.025], [2.957, 7.534, 13.792], [4.075, 1.82, 17.787], [9.253, 7.88, 20.118], [5.84, 7.948, 20.21], [2.306, 9.551, 23.882], [0.192, 10.209, 18.783], [2.304, 2.867, 22.357], [2.075, 4.664, 17.176], [5.803, 8.116, 22.362], [9.218, 8.935, 17.938], [4.054, 6.713, 21.876], [5.711, 2.704, 20.214], [9.305, 9.547, 23.887], [7.553, 9.235, 22.07], [2.303, 1.491, 23.829], [7.442, 7.87, 18.142], [0.516, 7.742, 18.145], [4.056, 0.202, 23.454], [1.998, 9.103, 18.621], [2.662, 1.485, 16.363], [2.304, 6.742, 23.832], [0.554, 9.234, 22.067], [0.557, 6.714, 21.876], [1.207, 2.213, 17.694], [0.554, 3.985, 22.064], [5.804, 2.868, 22.357], [7.555, 0.2, 23.455], [2.302, 4.3, 23.883], [7.552, 6.715, 21.876], [2.336, 2.691, 20.242], [4.053, 1.464, 21.873], [7.554, 5.451, 23.456], [0.556, 1.463, 21.871], [9.304, 2.867, 22.356], [7.886, 10.184, 18.977], [5.805, 4.296, 23.886], [9.392, 5.55, 14.096], [4.054, 5.451, 23.458], [7.555, 1.463, 21.872], [6.026, 9.23, 18.548], [0.555, 5.45, 23.454], [9.304, 6.738, 23.83], [0.778, 1.479, 19.616], [4.054, 3.985, 22.069], [5.567, 0.226, 19.749], [9.304, 8.117, 22.361], [3.584, 0.282, 14.798], [4.057, 9.237, 22.065], [9.304, 1.487, 23.825], [3.143, 3.482, 15.935], [2.305, 8.118, 22.36], [4.02, 1.555, 19.776], [0.555, 0.202, 23.453], [9.192, 7.337, 16.308], [4.191, 6.7, 19.708], [7.407, 2.536, 18.175], [5.804, 9.545, 23.891], [5.763, 5.445, 19.759], [9.305, 4.298, 23.884], [2.493, 0.142, 19.802], [7.521, 6.455, 19.652], [3.601, 5.341, 18.336], [0.288, 6.504, 19.81], [5.805, 1.485, 23.824], [7.555, 3.985, 22.067], [5.801, 6.736, 23.832], [3.841, 5.236, 14.15], [0.296, 7.664, 13.706], [6.029, 1.198, 12.549], [7.346, 7.158, 13.335], [0.858, 4.929, 18.732], [10.365, 3.376, 13.746], [4.102, 8.286, 18.277], [7.524, 5.411, 17.842], [9.148, 5.298, 19.904], [5.298, 6.452, 15.585], [9.259, 3.863, 17.904], [8.685, 10.178, 16.439], [4.053, 8.542, 15.627], [0.278, 4.484, 16.005], [6.084, 3.224, 11.703], [5.657, 4.007, 17.783], [7.431, 6.228, 15.488], [9.114, 6.792, 12.244], [1.78, 9.69, 12.964], [2.14, 6.31, 16.03]]}, "structure_after_r2SCAN": {"cell_angstrom": [10.5, 10.5, 29.0], "elements": "Si Si O O O Si O Si Si O O Si O O Si O O O O O O Si O O Si Si Si Si O O O Si O O O O Si O Si O O O O O Si O O O Si O O Si O Si O O Si O O O Si O Si O O O O O Si O Si O Hf O Hf O O O O O O O O O Hf Hf Hf Hf O O O O O O O Hf Hf Hf O O O O O Hf Hf O O O O Hf O Hf O O O Hf O Hf Hf O Hf O O Hf O O O O Hf Hf Hf O Hf O O O O O Hf O Hf O O O Pm O O O O Pm O O O O Pm O Pm O Pm Pm Lu Lu O O", "tags": "11010011101110000100101101000010011000100000001101111100010111110011101111111111112121212122211211222122222122221212212212121221212111212111122211111111111111111111", "positions_angstrom": [[1.156, 5.716, 11.098], [5.712, 7.471, 9.432], [6.332, 1.3, 5.109], [5.208, 3.676, 13.683], [5.314, 8.679, 8.316], [4.929, 1.329, 5.963], [7.09, 10.222, 13.842], [8.948, 4.295, 10.303], [2.206, 0.599, 13.314], [9.841, 3.925, 6.836], [7.806, 4.829, 11.28], [6.806, 0.157, 15.371], [1.313, 4.861, 12.467], [1.359, 10.039, 5.356], [8.41, 9.022, 7.303], [3.289, 8.158, 5.536], [5.456, 6.79, 6.332], [10.087, 5.512, 10.488], [3.045, 9.826, 7.549], [9.927, 9.384, 6.874], [4.45, 6.549, 9.849], [8.284, 3.799, 7.298], [1.634, 1.313, 10.372], [1.169, 1.664, 14.053], [10.483, 0.13, 6.001], [1.364, 8.178, 12.775], [7.74, 1.018, 5.883], [6.879, 6.454, 7.027], [4.402, 2.863, 6.043], [0.426, 1.409, 6.871], [3.201, 1.17, 12.213], [3.821, 6.833, 6.315], [3.861, 0.31, 5.272], [7.809, 2.896, 13.487], [6.26, 1.696, 15.307], [8.003, 7.577, 6.698], [0.567, 2.962, 7.262], [3.082, 6.84, 7.793], [0.178, 1.86, 10.034], [7.867, 2.301, 6.87], [8.279, 9.181, 8.895], [9.19, 0.723, 5.13], [6.716, 6.516, 8.646], [3.444, 5.372, 5.689], [4.472, 10.071, 8.322], [1.948, 3.514, 6.688], [6.828, 4.229, 15.575], [4.023, 0.13, 9.795], [2.856, 9.693, 5.918], [1.379, 7.302, 11.387], [9.752, 2.958, 10.966], [3.365, 5.765, 8.959], [6.477, 7.652, 10.86], [6.383, 10.403, 12.379], [8.104, 3.951, 8.89], [0.556, 2.949, 8.88], [3.469, 4.04, 6.638], [9.678, 0.602, 9.922], [7.447, 10.14, 6.665], [5.263, 9.144, 12.485], [6.533, 3.08, 14.464], [4.734, 6.332, 12.447], [3.279, 1.381, 10.609], [4.005, 2.77, 10.338], [3.98, 4.497, 8.143], [5.157, 0.792, 7.496], [2.128, 5.319, 9.869], [7.466, 10.22, 11.173], [5.725, 7.569, 12.364], [7.414, 4.981, 6.602], [8.776, 9.765, 10.336], [9.474, 8.602, 11.144], [-0.267, 6.526, 15.117], [1.784, 7.635, 19.814], [6.918, 1.474, 19.388], [5.588, 9.798, 16.155], [1.96, 10.027, 16.609], [8.927, 2.332, 19.646], [2.614, 7.685, 13.672], [3.667, 1.955, 17.45], [8.761, 7.942, 19.732], [5.363, 7.998, 19.845], [1.819, 9.596, 23.511], [-0.281, 10.271, 18.427], [1.816, 2.912, 21.985], [1.586, 4.588, 16.895], [5.316, 8.161, 21.991], [8.745, 8.998, 17.578], [3.567, 6.757, 21.505], [5.231, 2.77, 19.839], [8.818, 9.592, 23.516], [7.066, 9.279, 21.698], [1.816, 1.536, 23.458], [6.937, 7.898, 17.706], [0.072, 7.79, 17.795], [3.569, 0.246, 23.083], [1.516, 9.168, 18.3], [2.267, 1.554, 16.018], [1.817, 6.786, 23.46], [0.067, 9.279, 21.695], [0.07, 6.758, 21.504], [0.795, 2.305, 17.358], [0.067, 4.029, 21.692], [5.317, 2.912, 21.985], [7.068, 0.245, 23.084], [1.814, 4.344, 23.512], [7.065, 6.759, 21.505], [1.857, 2.756, 19.883], [3.566, 1.508, 21.501], [7.067, 5.496, 23.084], [0.069, 1.507, 21.5], [8.817, 2.911, 21.985], [7.384, 10.183, 18.677], [5.318, 4.34, 23.514], [9.124, 5.576, 13.777], [3.566, 5.496, 23.086], [7.068, 1.507, 21.501], [5.547, 9.274, 18.207], [0.068, 5.495, 23.083], [8.817, 6.782, 23.458], [0.306, 1.541, 19.246], [3.567, 4.03, 21.697], [5.073, 0.292, 19.364], [8.817, 8.161, 21.989], [3.197, 0.311, 14.586], [3.57, 9.282, 21.694], [8.817, 1.531, 23.454], [2.73, 3.546, 15.584], [1.818, 8.162, 21.988], [3.54, 1.625, 19.411], [0.068, 0.246, 23.081], [8.779, 7.482, 16.004], [3.695, 6.717, 19.329], [6.957, 2.585, 17.829], [5.316, 9.59, 23.519], [5.296, 5.506, 19.404], [8.818, 4.342, 23.512], [2.011, 0.211, 19.471], [7.05, 6.53, 19.313], [3.11, 5.285, 18.062], [-0.179, 6.561, 19.447], [5.318, 1.53, 23.452], [7.068, 4.03, 21.695], [5.314, 6.781, 23.46], [3.418, 5.384, 14.006], [-0.016, 7.747, 13.536], [5.801, 1.343, 12.122], [6.982, 7.282, 13.372], [0.364, 4.959, 18.444], [9.971, 3.468, 13.554], [3.612, 8.308, 17.922], [7.098, 5.459, 17.582], [8.672, 5.365, 19.601], [4.772, 6.58, 15.495], [8.774, 3.955, 17.677], [8.176, 10.323, 16.173], [3.58, 8.637, 15.464], [-0.271, 4.469, 15.81], [5.795, 3.418, 11.519], [5.214, 4.05, 17.533], [6.881, 6.411, 15.502], [8.682, 6.89, 12.088], [1.437, 9.8, 12.7], [1.685, 6.222, 15.728]]}, "notes_on_the_results": {"known_limit": "Where our DFT code holds a lanthanide's 4f shell in the core, it uses pslibrary's PAW files with an added f projector. That projector was set by agreement with VASP, so a repeat in VASP isn't wholly independent. "}, "run_times": ["melt and quench of 2 cells with the learned potential PET-MAD, 64 runs (164 atoms): 3,929 to 6,379 s each on 4 vCPUs (AMD EPYC).", "r²SCAN relaxation in our DFT code, 128 runs (164 atoms): 197 to 1,053 s each on 16 vCPUs (AMD EPYC, Intel Xeon).", "HSE06 single point in our DFT code, 4 runs (164 atoms): 778 to 956 s each on 16 vCPUs (AMD EPYC, Intel Xeon)."]}